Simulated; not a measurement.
{"formula": "Nb6RhPd", "space_group": "I4/mmm", "property": "relaxed structure and formation energy", "method": {"name": "r²SCAN", "program": "dft", "known_error": "On alloys and other crystals with few anions or none in our tests, it missed measured formation enthalpies by 0.05 eV per atom and volumes by 1.5% on average. Its competing phases and elements may have used any of our builds. Put on one zero, their energies agreed within 0.13 meV per atom in nine of ten, but about one magnetic run in fifty ended in another state."}, "notes": ["A learned potential took the relaxation's first steps, and DFT finished it. No distortion of lower symmetry was looked for, except any that an order of spins or orbitals brings, so the crystal may be unstable against one.", "The hull is built from a list of measured and predicted phases of these elements, in the same method. Most of those were relaxed by a learned potential and then loosely by DFT, which in a few left the potential's cell as it was.", "In our tests the cohesive energies of 22 transition metals missed by 0.4 eV per atom on average, and a compound carries its elements' errors in proportion.", "The states at the Fermi level are averaged over about 0.1 eV.", "A label such as Nb1 counts that element's sites, in the structure's order.", "The formation energy is relative to bcc Nb, fcc Rh and fcc Pd (ferromagnetic in r²SCAN, unlike the real metal; the moments lower that metal by about 10 meV per Pd atom)."], "values": {"formation_energy_eV_per_atom": -0.17, "energy_above_hull_meV_per_atom": 83, "cohesive_energy_eV_per_atom": 6.19, "band_gap_eV": 0.0, "states_at_fermi_level_per_eV_per_atom": 1.04, "unenhanced_sommerfeld_coefficient_mJ_per_K2_per_mol_of_atoms": 2.45, "density_g_per_cm3": 9.3, "volume_Å3_per_atom": 17.11, "magnetic_order": "none", "dimensions_of_bonding": 3, "is_polar": false, "nearest_neighbours_Å": {"Nb–Nb": 2.81, "Nb–Pd": 2.82, "Nb–Rh": 2.82}, "neighbours": {"Nb1": "12 Nb (8 at 2.81 and 4 at 3.28 Å), 1 Rh at 3.17 Å and 1 Pd at 3.17 Å", "Nb2": "10 Nb (4 at 2.81 and 6 at 3.15 to 3.28 Å), 2 Rh at 2.82 Å and 2 Pd at 2.82 Å", "Rh": "10 Nb (8 at 2.82 and 2 at 3.17 Å) and 4 Pd at 3.28 Å", "Pd": "10 Nb (8 at 2.82 and 2 at 3.17 Å) and 4 Rh at 3.28 Å"}, "lowest_mixture_of_other_formulas": [{"formula": "Nb3Rh", "space_group": "Pm-3n", "share_of_atoms": 0.4, "formation_energy_eV_per_atom": -0.315, "structure_is_from": "the Materials Project"}, {"formula": "Nb2Pd", "space_group": "Fmmm", "share_of_atoms": 0.375, "formation_energy_eV_per_atom": -0.244, "structure_is_from": "the Materials Project"}, {"formula": "Nb8Rh", "space_group": "I4/mmm", "share_of_atoms": 0.225, "formation_energy_eV_per_atom": -0.157, "structure_is_from": "OQMD"}], "energy_above_that_mixture_meV_per_atom": 83}, "structure": {"cell": {"a": 4.644, "c": 12.693}, "sites": [["Nb", "4e", 0, 0, 0.25], ["Nb", "8g", 0, 0.5, 0.1259], ["Rh", "2a", 0, 0, 0], ["Pd", "2b", 0, 0, 0.5]], "relaxed_in": "r²SCAN", "before_relaxation": {"source": "a calculated one from the Alexandria database", "space_group": "I4/mmm", "cell": {"a": 4.681, "c": 12.751}, "sites": [["Nb", "4e", 0, 0, 0.2501], ["Nb", "8g", 0, 0.5, 0.126], ["Rh", "2a", 0, 0, 0], ["Pd", "2b", 0, 0, 0.5]]}}, "notes_on_the_results": {"notes": ["Another structure of this formula, one from the Materials Project in space group Pm-3, lies 69 meV per atom below the crystal. That structure has a formation energy of −0.239 eV per atom and 17.2 Å³ per atom, and is listed with 8 atoms in its primitive cell. On its own mesh of k-points, that structure's gap is zero in r²SCAN.", "No lower state came from starting with parallel or opposed spins."]}, "run_times": {"relaxation_and_ground_state": ["The learned potential PET-MAD, first guess at the structure, which DFT may not use (8 atoms): 13 s on 4 vCPUs (AMD EPYC).", "r²SCAN single point, 18 runs: from 13 s (8 atoms, 75 k-points, spin-polarised) to 91 s (16 atoms, 128 k-points, spin-polarised, light settings) on 4 vCPUs (Intel Xeon), summing to 8.1 min.", "r²SCAN relaxation (8 atoms, 256 k-points, 8 steps): 23 s on 4 vCPUs (Intel Xeon).", "r²SCAN single point with band energies (8 atoms, 400 k-points, bands at 153 k-points): 34 s on 4 vCPUs (Intel Xeon).", "Together these used 37 vCPU-minutes."]}}